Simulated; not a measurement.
{"formula": "Hg2CdS3", "space_group": "Cmc2_1", "property": "Seebeck coefficient against doping and temperature", "of": {"carriers": "holes"}, "method": {"name": "Boltzmann equation at a constant relaxation time, on r²SCAN's bands with spin–orbit coupling and without rVV10", "program": "The DFT code and BoltzTraP2 26.3.1", "known_error": "In our tests on 18 doped crystals with gaps under 1 eV in r²SCAN, it missed 76 measured coefficients by 24 μV/K in the median, and nine in ten by under 100."}, "notes": ["BoltzTraP2 interpolated the bands from 123 k-points that symmetry leaves distinct, and misses further points near the edges by about 2 meV.", "The undoped values hang on the gap, and the coefficient above all on the assumption that electrons and holes have the same relaxation time. At 300 K they hold only for a perfect crystal, since a real one's defects can outnumber so few carriers.", "Each mass is that of one parabolic band with as many holes and the same conductivity or Seebeck coefficient. Those are of the holes alone, and count the undoped crystal's own among them.", "The values without an axis are for grains of all orientations side by side.", "While one sign of carrier conducts, the coefficient depends on how the relaxation time changes with energy, and not on its length. The second set of values has scattering in proportion to the density of states, which in doped crystals missed measurements by more, nearly always falling short, and sometimes had the wrong sign.", "Doping only moves the Fermi level in the static crystal's bands, which is crude at 10²¹ per cm³. Phonon drag and polarons are left out, and whether the crystal can be so doped or so heated isn't calculated."], "caution": "Some of these results are doubtful; see the notes after them.", "values": {"net_doping_per_cm3": [1e+18, 1e+19, 1e+20, 1e+21], "seebeck_coefficient_microvolt_per_K": {"300 K": [534, 341, 171, 58], "600 K": [258, 449, 265, 107], "900 K": [-162, 292, 317, 143]}, "seebeck_coefficient_with_scattering_by_density_of_states_microvolt_per_K": {"300 K": [403, 222, 102, 35], "600 K": [-423, 41, 181, 68], "900 K": [-218, -312, 62, 94]}, "seebeck_coefficient_by_axis_microvolt_per_K": {"a": {"300 K": [528, 336, 167, 56], "600 K": [269, 443, 259, 104], "900 K": [-157, 294, 312, 140]}, "b": {"300 K": [527, 335, 167, 57], "600 K": [270, 444, 260, 105], "900 K": [-156, 295, 313, 140]}, "c": {"300 K": [553, 358, 182, 61], "600 K": [232, 462, 277, 112], "900 K": [-171, 286, 327, 149]}}, "conductivity_over_relaxation_time_1e18_per_ohm_m_s": {"300 K": [0.026, 0.26, 2.5, 24], "600 K": [0.039, 0.25, 2.5, 24], "900 K": [0.37, 0.33, 2.4, 23]}, "conductivity_over_relaxation_time_by_axis_1e18_per_ohm_m_s": {"a": {"300 K": [0.029, 0.28, 2.7, 24], "600 K": [0.04, 0.26, 2.6, 24], "900 K": [0.37, 0.33, 2.5, 23]}, "b": {"300 K": [0.029, 0.28, 2.7, 25], "600 K": [0.04, 0.26, 2.6, 24], "900 K": [0.37, 0.33, 2.5, 24]}, "c": {"300 K": [0.02, 0.2, 2.1, 24], "600 K": [0.036, 0.22, 2.2, 24], "900 K": [0.38, 0.31, 2.3, 23]}}, "undoped_seebeck_coefficient_microvolt_per_K": {"300 K": -617, "600 K": -297, "900 K": -194}, "undoped_seebeck_coefficient_with_scattering_by_density_of_states_microvolt_per_K": {"300 K": -671, "600 K": -310, "900 K": -196}, "undoped_seebeck_coefficient_by_axis_microvolt_per_K": {"a": {"300 K": -605, "600 K": -292, "900 K": -191}, "b": {"300 K": -604, "600 K": -291, "900 K": -190}, "c": {"300 K": -643, "600 K": -308, "900 K": -202}}, "undoped_conductivity_over_relaxation_time_1e18_per_ohm_m_s": {"300 K": 0.00039, "600 K": 0.068, "900 K": 0.46}, "undoped_conductivity_over_relaxation_time_by_axis_1e18_per_ohm_m_s": {"a": {"300 K": 0.00039, "600 K": 0.068, "900 K": 0.45}, "b": {"300 K": 0.0004, "600 K": 0.069, "900 K": 0.46}, "c": {"300 K": 0.00038, "600 K": 0.068, "900 K": 0.46}}, "undoped_carriers_of_each_sign_per_cm3": {"300 K": 960000000000000.0, "600 K": 2e+17, "900 K": 1.7e+18}, "fermi_level_below_the_valence_band_top_eV": {"300 K": [-0.08, -0.02, 0.06, 0.23], "600 K": [-0.24, -0.12, 0.01, 0.21], "900 K": [-0.36, -0.24, -0.05, 0.19]}, "conductivity_mass_in_electron_masses": {"300 K": [1.1, 1.1, 1.1, 1.2], "600 K": [1.1, 1.1, 1.1, 1.2], "900 K": [1.2, 1.2, 1.2, 1.2]}, "seebeck_mass_in_electron_masses": {"300 K": [1.4, 1.4, 1.6, 2.0], "600 K": [1.7, 1.7, 1.8, 2.0], "900 K": [1.8, 1.8, 1.8, 1.9]}, "highest_power_factor_over_relaxation_time_1e10_W_per_m_K2_s": {"300 K": 8.9, "600 K": 28, "900 K": 48}, "doping_at_that_power_factor_per_cm3": {"300 K": 4e+20, "600 K": 8e+20, "900 K": 1e+21}, "seebeck_coefficient_at_that_power_factor_microvolt_per_K": {"300 K": 90, "600 K": 120, "900 K": 143}, "with_a_coefficient_of_at_least_100_microvolt_per_K": {"highest_power_factor_over_relaxation_time_1e10_W_per_m_K2_s": {"300 K": 8.9}, "doping_at_that_power_factor_per_cm3": {"300 K": 4e+20}, "seebeck_coefficient_at_that_power_factor_microvolt_per_K": {"300 K": 101}}, "gap_of_these_bands_eV": 0.42}, "structure": {"cell": {"a": 12.475, "b": 7.204, "c": 6.789}, "sites": [["Hg", "8b", 0.1667, 0.1674, 0], ["Cd", "4a", 0, 0.3338, 0.4987], ["S", "4a", 0, 0.3359, 0.1254], ["S", "8b", 0.1655, 0.1673, 0.6227]], "relaxed_in": "r²SCAN+rVV10", "starting_structure": "a calculated one from the Alexandria database"}, "ground_state": {"method": "r²SCAN+rVV10", "program": "dft", "energy_above_hull_meV_per_atom": 32, "magnetic_order": "none"}, "notes_on_the_results": {"notes": ["The undoped crystal's own electrons and holes change the coefficient by 10 μV/K or more up to 10¹⁸ per cm³ at 600 K and up to 10¹⁹ at 900 K, and the second set's often at heavier doping and lower temperature too. Those values, of which some even have their sign reversed, hang on the gap, and on giving electrons and holes the same relaxation time. r²SCAN usually makes a gap too narrow. HSE06 gives these bands a gap of 1.02 eV.", "The bands have a gap of 0.42 eV, against a gap of 0.46 eV without spin–orbit coupling.", "Within 0.3 eV of their top, the valence bands have maxima at Γ (one valley), at Γ (one valley, 0.05 eV lower) and at Γ (one valley, in one spin–orbit branch, 0.12 eV lower). Where the coupling parts the spins, a valley that is named for a point may lie beside it.", "The highest power factor is sought among the dopings of 10¹⁷ to 10²¹ per cm³ that give the coefficient the carriers' own sign, and leave the Fermi level within 0.5 eV of the gap. At 900 K it is still rising at one of those limits. At 300 K its coefficient is under 100 μV/K in size, so the carriers' own conduction of heat would leave a poor thermoelectric.", "The remaining notes are on the crystal's structure and ground state.", "In r²SCAN+rVV10, a gap as narrow as this crystal's is often half the real one, or less."]}, "run_times": {"this_property": ["r²SCAN single point, 2 runs (12 atoms): 14 s (36 k-points) and 30 s (120 k-points) on 4 vCPUs (AMD EPYC).", "r²SCAN single point with band energies (12 atoms, 96 k-points, bands at 92 k-points): 23 s on 16 vCPUs (AMD EPYC).", "r²SCAN single point with band energies (12 atoms, 96 k-points, bands at 4 k-points): 19 s on 4 vCPUs (AMD EPYC).", "r²SCAN+SOC single point with band energies, 4 runs (12 atoms, 72 k-points): from 24 s (bands at 27 k-points) to 46 s (bands at 62 k-points) on 16 vCPUs (AMD EPYC), summing to 2.1 min.", "BoltzTraP2, band interpolation and Boltzmann transport (12 atoms, 14 bands, 123 irreducible k-points): 8 s on 4 vCPUs (AMD EPYC).", "BoltzTraP2, band interpolation and search for valleys (12 atoms, 14 bands, 123 irreducible k-points): 6 s on 4 vCPUs (AMD EPYC).", "Together these used 45 vCPU-minutes."]}}